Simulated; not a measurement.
{"formula": "Ti5Sn", "space_group": "Cmmm", "property": "electric field gradients and quadrupole couplings", "method": {"name": "r²SCAN", "program": "dft", "known_error": "In our tests on 74 crystals, none a known magnet or with a U, 83 quadrupole couplings lay typically 10% from the measured ones, but small ones can be far off, and in four salts with nearly degenerate d orbitals Fe's Mössbauer splittings were mostly 1.6 to 3 times too large."}, "notes": ["The gradients are for atoms at rest. Vzz is the tensor's principal value of largest size. A coupling is the size of eQVzz/h, for the isotope's tabulated quadrupole moment Q (Stone, IAEA, INDC(NDS)-0833, 2021). A site's number counts its element's sites in the structure's order.", "Spin–orbit coupling is left out, which can move the gradients at and beside Sn. In our tests it moved some heavy elements' by next to nothing, and Bi's in Bi₂Se₃ by over half.", "The gradients are those of the magnetic state, whose order, uneven filling of the orbitals or slight distortion can give a site a gradient or an asymmetry that the structure's symmetry forbids. Where it makes a site's atoms differ, the largest is given. An NQR line leaves out the hyperfine field of that order, which would split it.", "The remaining notes are on the crystal's structure and ground state.", "r²SCAN can give a metal moments that are too large, or that the real one lacks, and can choose the wrong order."], "caution": "Some of these results are doubtful; see the notes after them.", "values": {"sites": {"Ti1": {"Vzz_1e21_V_per_m2": -6.19, "asymmetry": 0.03, "Vzz_axis": "along b", "isotope": "49Ti", "quadrupole_coupling_size_MHz": 37.0, "highest_NQR_line_MHz": 7.93}, "Ti2": {"Vzz_1e21_V_per_m2": 1.66, "asymmetry": 0.57, "Vzz_axis": "along c", "isotope": "49Ti", "quadrupole_coupling_size_MHz": 9.91, "highest_NQR_line_MHz": 2.05}, "Ti3": {"Vzz_1e21_V_per_m2": 1.88, "asymmetry": 0.26, "Vzz_axis": "along a", "isotope": "49Ti", "quadrupole_coupling_size_MHz": 11.2, "highest_NQR_line_MHz": 2.39}, "Sn": {"Vzz_1e21_V_per_m2": 3.04, "asymmetry": 0.02}}}, "structure": {"cell": {"a": 4.063, "b": 13.186, "c": 4.02}, "sites": [["Ti", "2a", 0, 0, 0], ["Ti", "4i", 0, 0.3269, 0], ["Ti", "4j", 0, 0.1744, 0.5], ["Sn", "2c", 0.5, 0, 0.5]], "relaxed_in": "r²SCAN", "starting_structure": "a calculated one from the Alexandria database"}, "ground_state": {"method": "r²SCAN", "program": "dft", "energy_above_hull_meV_per_atom": 19, "magnetic_order": "antiferromagnetic"}, "notes_on_the_results": {"notes": ["At Sn, a coarser mesh of k-points may change the gradient by up to a quarter, or by 0.04 × 10²¹ V/m² where it is small."]}, "run_times": {"this_property": ["r²SCAN single point with electric field gradients, 2 runs (12 atoms, spin-polarised): 38 s (400 k-points) and 68 s (864 k-points) on 16 vCPUs (AMD EPYC)."]}}